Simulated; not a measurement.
{"formula": "La4Y3ScTe8", "space_group": "R-3m", "property": "optical response and colour of a metal", "method": {"name": "r²SCAN+rVV10", "program": "dft", "known_error": "In our tests on 21 metals, its reflectance near 633 nm missed the measured one by 4 percentage points in the median, but by 19 to 28 in copper, TiN and AuAl₂, and in an earlier test by 38 in VN."}, "notes": ["The spectrum is that of independent particles, without local fields or spin–orbit coupling. The free electrons' damping isn't calculated, but taken as 0.1 eV. The transitions between bands are smeared by 0.1 eV, and their lifetimes, which would smooth peaks and dips, are left out.", "A reflectance is a flat surface's at normal incidence, and the colour is that of its mirror reflection in daylight. They and ε are means over polarisations. The film is free-standing and has that mean ε, and the sunlight is AM1.5G. The sphere is far smaller than the wavelength, and a value for a range is a mean over photon energy. The dip is the lowest clear local minimum from 390 to 750 nm, and its place is only rough.", "r²SCAN+rVV10 misplaces the f levels of La, so the transitions from or to them are unreliable.", "The lowest plasmon is taken as the first energy at which ε₁ rises through zero with an ε₂ under 2, or under 5 if that zero is sharp. The strongest peak of energy loss can lie far higher. Over 8 eV ε₁ often grazes zero, so the plasmon can be many eV wide, and another zero could have counted. Its energy hasn't been tested against measurement."], "values": {"unscreened_plasma_energy_of_free_electrons_eV": 4.66, "least_unscreened_plasma_energy_over_polarisations_eV": 4.58, "polarisation_of_plasmon_and_onset": "none, as they are those of the mean ε", "lowest_plasmon_eV": 15.14, "interband_onset_eV": null, "reflectance_percent": {"450 nm": 13, "550 nm": 18, "633 nm": 33, "650 nm": 35}, "permittivity_at_633_nm": {"ε1": -0.92, "ε2": 3.6}, "dip_in_reflectance": {"wavelength_nm": 480, "reflectance_percent": 11}, "interband_ε2": {"0.5 eV": 13, "0.75 eV": 4.3, "1 eV": 3.1, "1.25 eV": 2.8, "1.5 eV": 2.9, "2 eV": 3.2, "3 eV": 2.0, "5 eV": 9.8}, "plasmonic_quality_−ε1/ε2_at_633_nm": 0.25, "colour_CIELAB": {"L*": 52, "a*": 17, "b*": 16, "C*": 24}, "sunlight_absorbed_by_an_opaque_piece_percent": 49, "daylight_through_a_10_nm_film_percent": 75, "width_of_hyperbolic_range_eV": 0.0, "absorption_of_a_small_sphere_in_water_um2_per_um3": {"400 to 700 nm": 21, "700 to 1350 nm": 21}, "mean_interband_ε2_from_800_to_2500_nm": 4.1}, "structure": {"cell": {"a": 8.786, "c": 22.096}, "sites": [["La", "3a", 0, 0, 0], ["La", "9e", 0.5, 0, 0], ["Y", "9d", 0.5, 0, 0.5], ["Sc", "3b", 0, 0, 0.5], ["Te", "6c", 0, 0, 0.2442], ["Te", "18h", 0.1632, 0.8368, 0.576]], "relaxed_in": "r²SCAN+rVV10", "starting_structure": "a calculated one from the Alexandria database"}, "ground_state": {"method": "r²SCAN+rVV10", "program": "dft", "energy_above_hull_meV_per_atom": 25, "magnetic_order": "none"}, "notes_on_the_results": {"notes": ["The free electrons' plasma energy is 4.66 eV (4.6 across c and 4.8 along c). The mean ε₁ first rises through zero at 2.14 eV, but with an ε₂ of 3.1 that is too damped to count as a plasmon. With such a loss a zero counts only if its width is under a fifth of its energy, and this one's width is 1.15 eV. The lowest zero that is sharp, or has little loss, is the plasmon at 15.14 eV.", "Up to 8 eV, the mean ε₂ of the transitions between bands has local peaks of 3.5 at 1.9 eV and 9.8 at 5.0 eV. It is already over 1 at 0.3 eV, the lowest energy that is looked at, so no onset is given. A clear window, in which it stays under 1 just above the plasmon, is looked for only where the plasmon lies under 5 eV.", "At 633 nm, depending on the polarisation, it reflects 35% across c and 29% along c, a contrast of 6 points.", "Between 0.5 and 5 eV, a small sphere of it in water absorbs with its most prominent peak at 1.64 eV, where its cross-section for each volume is 52 μm² per μm³ and ε is −3.5 + 2.6i for the polarisation that absorbs most. The sphere's plasmon needs ε₁ near −3.5 and a small ε₂.", "From 2.08 eV to 2.17 eV, ε₁ is negative for one polarisation and positive for another, and that is the widest of several such stretches. But to count as hyperbolic it has to be larger in size than ε₂ in both, and no such range is 0.05 eV wide. Within that stretch it comes nearest at 2.12 eV, where ε is −0.31 + 3.3i across c and 0.23 + 2.7i along c."]}, "run_times": {"this_property": ["r²SCAN+rVV10 single point with independent-particle optics (16 atoms, 5×5×5 k-mesh, 310 bands, k·p interpolation between the k-points): 39 s on 16 vCPUs (AMD EPYC)."]}}